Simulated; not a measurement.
{"formula": "MgNi4CoO8", "space_group": "P-1", "property": "electronic permittivity and Born charges", "method": {"name": "HSE06 perturbation theory, with the ions held, on the structure from r²SCAN+U (U = 2.4 eV on Ni and 2.3 eV on Co), in its magnetic order", "program": "dft", "known_error": "In our tests of HSE06 on 15 magnetic insulators, beside four in which it gave no value or didn't finish, the electronic permittivity was typically 6% from the measured one, and no crystal's mean error was much over 10%, except in two compounds of Eu, whose values were 20 and 51% too high."}, "notes": ["The indices and the reflectance, at normal incidence, hold well below the gap and above the vibrations, and the polarisability is by Clausius and Mossotti's relation. A single permittivity is a mean over directions, and the single index and the reflectance follow from the mean electronic permittivity. The principal indices are listed lowest first, and the birefringence is their spread.", "Tensors have x along a and y in the plane of a and b, and a Born tensor is that of the atom at its site's listed position, with a row for each direction of the field. An element's sites are numbered in the structure's order.", "The structure's stability wasn't tested in HSE06.", "The remaining notes are on the crystal's structure and ground state.", "In our tests on oxides, the gap in r²SCAN with a U missed measured ones by 0.5 eV on average, and was about as often too wide as too narrow.", "r²SCAN+U can choose the wrong magnetic order, or give one to a crystal that really has none."], "caution": "Some of these results are doubtful; see the notes after them.", "values": {"electronic_permittivity": 5.55, "refractive_index": 2.36, "principal_refractive_indices": [2.03, 2.294, 2.698], "birefringence": 0.669, "reflectance_below_the_gap": 0.163, "electronic_polarisability_Å3_per_formula_unit": 20.1, "electronic_permittivity_tensor": [[7.28, -0.03, -0.03], [-0.03, 5.1, -0.4], [-0.03, -0.4, 4.29]], "born_charges_e": [{"site": "Mg", "mean": 2.07, "tensor": [[2.06, -0.02, 0.02], [0.02, 1.03, -0.39], [-0.02, -0.05, 3.1]]}, {"site": "Ni1", "mean": 2.1, "tensor": [[1.93, 0.07, -0.06], [0.01, 1.06, -0.41], [-0.04, -0.14, 3.31]]}, {"site": "Ni2", "mean": 2.7, "tensor": [[4.99, 0.06, -0.1], [0.03, 1.83, -0.62], [-0.12, -0.56, 1.27]]}, {"site": "Ni3", "mean": 2.04, "tensor": [[1.99, 0.04, -0.01], [0.01, 3.16, 0.57], [0.01, 0.27, 0.98]]}, {"site": "Ni4", "mean": 2.1, "tensor": [[2.11, 0, 0.01], [0.01, 3.23, 0.55], [-0.05, 0.22, 0.96]]}, {"site": "Co", "mean": 3.34, "tensor": [[5.49, -0.29, -0.09], [-0.18, 2.72, -0.89], [-0.02, -0.81, 1.83]]}, {"site": "O1", "mean": -1.85, "tensor": [[-1.64, -0.03, -0.16], [-0.07, -2.09, 0.21], [-0.14, 0.21, -1.83]]}, {"site": "O2", "mean": -1.77, "tensor": [[-3.07, 0.04, 0.05], [0.05, -1.22, 0.04], [0.04, 0, -1.01]]}, {"site": "O3", "mean": -1.82, "tensor": [[-2.96, -0.01, 0.03], [0.01, -1.31, 0.19], [0.02, 0.17, -1.18]]}, {"site": "O4", "mean": -1.73, "tensor": [[-1.61, 0.07, 0.19], [0.06, -1.9, 0.16], [0.19, 0.16, -1.7]]}]}, "structure": {"cell": {"a": 5.733, "b": 5.815, "c": 5.828, "alpha": 89.69, "beta": 119.52, "gamma": 119.59}, "sites": [["Mg", "1a", 0, 0, 0], ["Ni", "1d", 0.5, 0, 0], ["Ni", "1f", 0.5, 0, 0.5], ["Ni", "1g", 0, 0.5, 0.5], ["Ni", "1h", 0.5, 0.5, 0.5], ["Co", "1b", 0, 0, 0.5], ["O", "2i", 0.0009, 0.7749, 0.7273], ["O", "2i", 0.0441, 0.7941, 0.2951], ["O", "2i", 0.4634, 0.2097, 0.7086], ["O", "2i", 0.5011, 0.2276, 0.2726]], "relaxed_in": "r²SCAN+U (U = 2.4 eV on Ni and 2.3 eV on Co)", "starting_structure": "a calculated one from the Materials Project"}, "ground_state": {"method": "r²SCAN+U", "program": "dft", "energy_above_hull_meV_per_atom": 30, "magnetic_order": "ferrimagnetic"}, "notes_on_the_results": {"notes": ["Where the gap without exact exchange is narrow or closed, as it is here, HSE06's electronic permittivity can be far off.", "The remaining notes are on the crystal's structure and ground state.", "Learned potentials relaxed some other structures of this formula and put them higher, and DFT didn't calculate them, so one may still be lower."]}, "run_times": {"this_property": ["HSE06 single point (14 atoms, 4×4×4 k-mesh, spin-polarised): 17 min on 16 vCPUs (Intel Xeon).", "HSE06 DFPT permittivity and Born charges with their ground state (14 atoms, 4×4×4 k-mesh, further k-points of its own for the field's response, spin-polarised): 11 min on 32 vCPUs (Intel Xeon).", "Together these used 11 vCPU-hours."]}}